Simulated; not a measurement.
{"formula": "La3Co4Ga2", "space_group": "C2/m", "property": "Bader charges", "method": {"name": "r²SCAN, with Bader's analysis of the density", "program": "our DFT code", "known_error": "In our tests on over 100 crystals, our DFT code's and VASP's mean charges of an element differed by 0.01 e in the median, and by about 0.3 e at most, in perchlorates, where our DFT code's match a calculation with all the electrons."}, "notes": ["Sites are numbered by element in the order of the structure's list, and are given only where an element's atoms differ by 0.05 e or more.", "A Bader charge is not an oxidation state: in a salt it's usually smaller, and in an alloy it also counts how the atoms share the space.", "Our own script averages the atoms' charges, and gives any maximum of the density on a bond between two like atoms of a non-metal or metalloid to those atoms.", "Electrons between the atoms, as in an electride, count as an atom's unless the density has a maximum there.", "The remaining notes are on the crystal's structure and ground state.", "r²SCAN puts the magnetic metals Cr, Fe and Co too low in energy beside many of their compounds, so one that has been made can seem unstable, most of all where that element is among its competing phases.", "r²SCAN can give a metal moments that are too large, or that the real one lacks, and can choose the wrong order."], "caution": "The crystal's structure or ground state is in some doubt; see the notes after the results.", "structure": {"cell": {"a": 10.836, "b": 4.254, "c": 7.994, "beta": 100.94}, "sites": [["La", "2a", 0, 0, 0], ["La", "4i", 0.3706, 0, 0.6201], ["Co", "4i", 0.0738, 0, 0.6303], ["Co", "4i", 0.2334, 0, 0.9207], ["Ga", "4i", 0.3375, 0, 0.217]], "relaxed_in": "r²SCAN", "starting_structure": "a calculated one from the Alexandria database"}, "values": {"mean_charges_e": {"La": 1.2, "Co": -0.63, "Ga": -0.55}, "charges_of_unlike_sites_e": {"La1": 1.24, "La2": 1.18, "Co1": -0.75, "Co2": -0.5}, "mean_basin_volumes_Å3": {"La": 24.0, "Co": 17.2, "Ga": 20.1}}, "ground_state": {"method": "r²SCAN", "program": "our DFT code", "energy_above_hull_meV_per_atom": 99, "magnetic_order": "antiferromagnetic", "kind_of_order_is_decided_in_this_method": false}, "notes_on_the_results": {"notes": ["The remaining notes are on the crystal's structure and ground state.", "The magnetic order is undecided, since the lowest states are too close to rank with confidence."]}, "run_times": {"this_property": ["Our DFT code, r²SCAN single point with Bader charges (18 atoms, 240 k-points, spin-polarised): 5.7 min on 16 vCPUs (AMD EPYC)."]}}